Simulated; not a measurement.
{"formula": "Ba2RhIrN2", "space_group": "Pmmm", "property": "electric field gradients and quadrupole couplings", "method": {"name": "r²SCAN", "program": "dft", "known_error": "These runs use's own PAW data, which differ from the ground state's."}, "notes": ["The gradients are for atoms at rest. Vzz is the tensor's principal value of largest size. A coupling is the size of eQVzz/h, for the isotope's tabulated quadrupole moment Q (Stone, IAEA, INDC(NDS)-0833, 2021). A site's number counts its element's sites in the structure's order.", "Spin–orbit coupling is left out, which can move the gradients at and beside Ir. In our tests it moved some heavy elements' by next to nothing, and Bi's in Bi₂Se₃ by over half."], "caution": "Some of these results are doubtful; see the notes after them.", "values": {"sites": {"Ba": {"Vzz_1e21_V_per_m2": -15.9, "asymmetry": 0.03, "isotope": "137Ba", "quadrupole_coupling_size_MHz": 90.7, "highest_NQR_line_MHz": 45.3}, "Rh": {"Vzz_1e21_V_per_m2": -15.9, "asymmetry": 0.24}, "Ir": {"Vzz_1e21_V_per_m2": -57.6, "asymmetry": 0.09, "Vzz_axis": "along a (towards a neighbouring N)", "isotope": "191Ir", "quadrupole_coupling_size_MHz": 1136, "highest_NQR_line_MHz": 569}, "N1": {"Vzz_1e21_V_per_m2": -4.56, "asymmetry": 0.0, "isotope": "14N", "quadrupole_coupling_size_MHz": 2.25, "highest_NQR_line_MHz": 1.69}, "N2": {"Vzz_1e21_V_per_m2": -4.85, "asymmetry": 0.02, "isotope": "14N", "quadrupole_coupling_size_MHz": 2.4, "highest_NQR_line_MHz": 1.81}}}, "structure": {"cell": {"a": 3.768, "b": 3.81, "c": 8.635}, "sites": [["Ba", "2q", 0, 0, 0.2473], ["Rh", "1f", 0.5, 0.5, 0], ["Ir", "1h", 0.5, 0.5, 0.5], ["N", "1b", 0.5, 0, 0], ["N", "1g", 0, 0.5, 0.5]], "relaxed_in": "r²SCAN", "starting_structure": "a calculated one from the Open Quantum Materials Database"}, "ground_state": {"method": "r²SCAN", "program": "dft", "energy_above_hull_meV_per_atom": 61, "magnetic_order": "none"}, "notes_on_the_results": {"notes": ["By Löwdin's projections in the DFT code, Ir's d orbitals hold 7.75 electrons, and dxy + dx²−y² − (dxz + dyz)/2 − dz² is +1.02, with z along the axis of Vzz. These counts move charge from anions to cations, so they compare only between sites with like neighbours, and to about 0.03 electron. A positive imbalance makes Vzz more positive, but uneven p orbitals, which aren't counted, often outweigh it.", "The gradient at Ir is less sure than the known error says.", "At Ba, Rh, N1 and N2, a coarser mesh of k-points may change the gradient by up to a quarter, or by 0.04 × 10²¹ V/m² where it is small.", "The remaining notes are on the crystal's structure and ground state.", "The crystal lies 61 meV per atom above another structure of this formula, one from our own calculations in space group I4/mmm."]}, "run_times": {"this_property": ["r²SCAN single point with electric field gradients (6 atoms, 3,136 k-points): 94 s on 4 vCPUs (Intel Xeon).", "r²SCAN single point with electric field gradients on a coarser k-mesh as a check (6 atoms, 1,440 k-points): 13 s on 4 vCPUs (AMD EPYC).", "r²SCAN single point (6 atoms, 648 k-points): 18 s on 4 vCPUs (AMD EPYC).", "Together these used 8.3 vCPU-minutes."]}}